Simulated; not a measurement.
{"formula": "Rb6H4Se", "space_group": "Cmcm", "property": "spin–orbit splittings at the band edges", "method": {"name": "r²SCAN with spin–orbit coupling", "program": "dft", "known_error": "In our tests on 11 semiconductors with no atom heavier than tellurium, r²SCAN's split-off energies were typically 5% under the measured ones (in Carrier and Wei, arXiv:cond-mat/0403409), while its gaps are usually too narrow, and its spin splittings have had only one test against measurement (Sakano et al., arXiv:1205.3005)."}, "notes": ["The bands, and so the gap, were made self-consistent with spin–orbit coupling, with no atom moved.", "The crystal has an inversion, which with time reversal keeps every level twofold, so no band's spins are split.", "Coordinates of k are in the reciprocal axes of the conventional cell.", "The remaining notes are on the crystal's structure and ground state.", "The gap in r²SCAN+rVV10 is typically 20 to 30% too narrow, by our tests."], "structure": {"cell": {"a": 4.517, "b": 13.592, "c": 21.398}, "sites": [["Rb", "4a", 0, 0, 0], ["Rb", "4c", 0, 0.1609, 0.25], ["Rb", "8f", 0, 0.2689, 0.587], ["Rb", "8f", 0, 0.4522, 0.1577], ["H", "8f", 0, 0.0932, 0.1223], ["H", "8f", 0, 0.3623, 0.0383], ["Se", "4c", 0, 0.8371, 0.25]], "relaxed_in": "r²SCAN+rVV10", "starting_structure": "a calculated one from the Alexandria database"}, "values": {"r²SCAN_gap_without_the_coupling_eV": 2.6, "r²SCAN_gap_with_the_coupling_eV": 2.58, "valence_top_at": "zone-boundary point k = (0, 1, 0)", "conduction_bottom_at": "Γ", "valence_spin_splitting_meV": 0, "valence_spin_splitting_coefficient_α_eV_Å": 0, "conduction_spin_splitting_meV": 0, "conduction_spin_splitting_coefficient_α_eV_Å": 0}, "ground_state": {"method": "r²SCAN+rVV10", "program": "dft", "energy_above_hull_meV_per_atom": 30, "magnetic_order": "none"}, "notes_on_the_results": {"notes": ["Without the coupling, neither edge is a threefold level that lies clear of the other bands, so no split-off energy is given."]}, "run_times": {"this_property": ["r²SCAN single point (22 atoms, 20 k-points): 24 s on 4 vCPUs (Intel Xeon).", "r²SCAN single point (22 atoms, 96 k-points): 14 s on 16 vCPUs (Intel Xeon).", "r²SCAN single point with band energies, 2 runs (22 atoms, 20 k-points): 12 s (bands at 18 k-points) and 15 s (bands at 43 k-points) on 16 vCPUs (Intel Xeon).", "r²SCAN+SOC single point with band energies (22 atoms, 20 k-points, with a search for the band edges over many further k-points): 62 s on 16 vCPUs (Intel Xeon).", "Together these used 29 vCPU-minutes."]}}